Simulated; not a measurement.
{"formula": "BaZnBe2(BO3)2F2", "space_group": "P-3", "property": "dielectric response", "method": {"name": "r²SCAN perturbation theory, at 0 K", "program": "dft", "known_error": "In our tests against measurements, in r²SCAN, electronic permittivities of main-group and closed-shell compounds were typically 4% too high (65 crystals), and static ones under 20 were 4% off (85, mostly measured at room temperature)."}, "notes": ["The indices and the reflectance, at normal incidence, hold well below the gap and above the vibrations, and the polarisability is by Clausius and Mossotti's relation. A single permittivity is a mean over directions, and the single index and the reflectance follow from the mean electronic permittivity. The principal indices are listed lowest first, and the birefringence is their spread.", "Tensors have x along a and y in the plane of a and b, and a Born tensor is that of the atom at its site's listed position, with a row for each direction of the field.", "The listed frequencies are harmonic, at Γ and transverse, with each degenerate set given once. Stability away from Γ wasn't calculated.", "The remaining notes are on the crystal's structure and ground state.", "The gap in r²SCAN is typically 20 to 30% too narrow, by our tests."], "values": {"static_permittivity": 8.95, "electronic_permittivity": 2.89, "ionic_permittivity": 6.06, "refractive_index": 1.7, "principal_refractive_indices": [1.662, 1.719, 1.719], "birefringence": 0.058, "reflectance_below_the_gap": 0.067, "electronic_polarisability_Å3_per_formula_unit": 13.0, "static_permittivity_tensor": [[7.89, 0, 0], [0, 7.89, 0], [0, 0, 11.1]], "electronic_permittivity_tensor": [[2.96, 0, 0], [0, 2.96, 0], [0, 0, 2.76]], "born_charges_e": [{"site": "Ba", "mean": 2.79, "tensor": [[2.77, 0.04, 0], [-0.04, 2.77, 0], [0, 0, 2.84]]}, {"site": "Zn", "mean": 2.34, "tensor": [[2.36, 0.15, 0], [-0.15, 2.36, 0], [0, 0, 2.28]]}, {"site": "Be", "mean": 1.92, "tensor": [[2.0, -0.08, 0], [0.08, 2.0, 0], [0, 0, 1.76]]}, {"site": "B", "mean": 2.13, "tensor": [[2.82, -0.15, 0], [0.15, 2.82, 0], [0, 0, 0.76]]}, {"site": "O", "mean": -1.78, "tensor": [[-1.97, -0.39, 0.11], [-0.46, -2.14, -0.1], [0.13, -0.02, -1.22]]}, {"site": "F", "mean": -1.29, "tensor": [[-1.22, 0.02, 0], [-0.02, -1.22, 0], [0, 0, -1.41]]}], "infrared_active_frequencies_cm-1": [99, 109, 183, 207, 215, 335, 372, 497, 651, 654, 737, 796, 969, 1250], "permittivity_that_each_adds": [0.27, 2.04, 0.45, 1.53, 0.38, 0.05, 0.0, 0.01, 0.22, 0.3, 0.05, 0.41, 0.0, 0.36], "other_optical_frequencies_cm-1": [150, 233, 236, 365, 374, 515, 649, 661, 796, 804, 967, 1254], "highest_polar_longitudinal_frequency_cm-1": 1381}, "structure": {"cell": {"a": 4.598, "c": 7.686}, "sites": [["Ba", "1a", 0, 0, 0], ["Zn", "1b", 0, 0, 0.5], ["Be", "2d", "1/3", "2/3", 0.2758], ["B", "2d", "1/3", "2/3", 0.6715], ["O", "6g", 0.0263, 0.375, 0.6719], ["F", "2d", "1/3", "2/3", 0.0652]], "relaxed_in": "r²SCAN", "starting_structure": "a calculated one from the Open Quantum Materials Database"}, "ground_state": {"method": "r²SCAN", "program": "dft", "energy_above_hull_meV_per_atom": 0, "magnetic_order": "none"}, "notes_on_the_results": {"notes": ["Of the 6.06 that the ions add to the mean permittivity, 2.04 comes from the vibration at 109 cm⁻¹ (kinetic energy 59% Ba and 27% O) and 1.53 from that at 207 cm⁻¹ (39% F, 27% Zn, 19% O and 11% Ba). The lowest vibration that adds 0.1 or more is at 99 cm⁻¹ (48% Ba, 24% Zn and 20% O), and adds 0.27. The polar vibrations' mean frequency, weighted by what each adds and taken over inverse squares, is 153 cm⁻¹.", "The lowest optical vibration's kinetic energy is 48% Ba, 24% Zn and 20% O, and the highest one's 75% B and 25% O.", "The structure's symmetry forbids piezoelectricity."]}, "run_times": {"this_property": ["r²SCAN DFPT Γ-point phonons, permittivity and Born charges with their ground state (14 atoms, 75 k-points, further k-points of its own for the field's response): 19 s on 16 vCPUs (AMD EPYC)."]}}